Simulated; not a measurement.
{"material": "amorphous SiO₂/largely crystalline HfO₂ with an oxide layer of 50% Gd and 50% Sc, at 3.6×10¹⁴ cations/cm²", "family": "thinner and thicker dipole layers between amorphous silica and largely crystalline hafnia", "design": {"dopant": "Gd", "codopant": "Sc", "share": 50, "cations": 4}, "added_cations_1e14_per_cm2": {"Gd": 1.81, "Sc": 1.81}, "method": "Learned potentials made this structure. NEP89 quenched the two films, and PET-MAD relaxed them, and then, with every mass set to 25 u, melted the middle of the stack at 5000 K, held it at 3200 K for 4.5 ps, cooled it to 1400 K in 9 ps and then to 100 K, and relaxed it. r²SCAN in VASP at 420 eV (PAW, Γ point, dipole correction) then relaxed it for up to 12 steps, towards 0.12 eV/Å. Atoms tagged 0 stayed where the potentials put them, and those tagged 2 moved as one body. A threshold shift is the vacuum step of a blank, which is the same stack with a layer of HfO₂, less this stack's. The learned potential is poor for open 4f shells, so it melted Y in place of Gd, and only the DFT relaxation tells the two apart. There Gd is trivalent, with its 4f electrons held in the core, so their levels are left out of the gap. Our DFT code has no PAW file of Eu, Gd or Yb with 4f in the core, so VASP calculated these cells. The undoped ones are our DFT code's. The blank's layer has as many cations as this one. What HSE06 adds to the blank is taken from a blank with eight. No cell was tested for whether bonds still join the silica to the hafnia.", "check_against_measurements": "At this dose the method failed its check. With La, Al and Y, mean shifts from the blank were 0.165 V off, where predicting no shift gives 0.166, though the three came out in the measured order. From the stack with no layer, which wasn't the check's zero, they were 0.05 V off. The measured values were interpolated or scaled from other doses, and the other elements and quantities are unchecked at this one. Measured with Gd alone, in other stacks: about −0.35 V from a cap of unknown dose, though +0.11 V without the gate's silicon overlayer (Caraveo-Frescas et al., Applied Physics Letters, 2012). Measured with Sc alone, in other stacks: −0.05 V for a whole film of its oxide, with fixed charge taken out (Adachi et al., ECS Transactions 11(4), 157, 2007).", "limits": "There is no silicon channel, gate metal or fixed charge, and the layer was put at the interface by hand. The potentials have no explicit long-range electrostatics. PET-MAD's energies favour large dipoles more than r²SCAN's do, so it probably exaggerates differences between layers. The slab's free faces can set its gap. The melt's height is fixed by an assumed volume for each oxide, which the added thickness mostly repeats.", "note": "This is one small glass. Its step scatters from glass to glass by 0.6 to 1.2 V, depending on the layer, so only the mean of many is a prediction. A state's shares are of its weight inside VASP's PAW spheres, and another division would give other shares.", "zero_of_the_shifts": "The blank only adds HfO₂ to HfO₂, which should shift nothing, yet its vacuum step lies 0.21 ± 0.05 V from that of the stack with no layer, for an unknown cause. So the zero of these shifts is unsure by about that much, and those from the blank were mostly more negative than the measured ones. This layer's mean shift is negative from the blank and positive from the stack with no layer, so the calculation doesn't show which way it moves a threshold.", "threshold_shift_of_all_cells_V": {"mean": -0.132, "standard_error": 0.083, "cells": 128, "mean_from_the_stack_with_no_layer": 0.081}, "r2SCAN": {"vacuum_step_hafnia_less_silica_eV": -1.892, "slab_gap_eV": 4.041, "highest_filled_state_shares": {"O": 0.95, "Si": 0.0, "Hf": 0.02, "Sc": 0.02, "Gd": 0.01}, "lowest_empty_state_shares": {"O": 0.14, "Si": 0.0, "Hf": 0.86, "Sc": 0.0, "Gd": 0.0}, "threshold_shift_V": 0.517, "largest_force_left_eV_per_angstrom": 0.299, "dopants": {"Gd": {"effective_coordination_number": 4.65, "oxygen_bond_angstrom": 2.27, "share_of_its_oxygens_on_Si": 0.55, "share_of_its_oxygens_on_Hf": 0.64}, "Sc": {"effective_coordination_number": 4.81, "oxygen_bond_angstrom": 2.061, "share_of_its_oxygens_on_Si": 0.6, "share_of_its_oxygens_on_Hf": 0.5}}, "Si_O_Si_bridges": 42, "oxygens_on_one_Si": 12, "O_O_bonds": 0}, "structure_from_the_learned_potentials": {"cell_angstrom": [10.5, 10.5, 28.0], "elements": "O O O O Si O O Si O O O Si O O Si O O Si O O O O O O O O O O Si O Si O Si O O Si O Si O O O O Si O Si O O Si O O Si Si Si O O Si O O O O O Si Si O Si Si O Si Si Si O O O O O O O O O O Hf Hf Hf Hf Hf O Hf O O Hf Hf O O O O O O O O Hf O O O Hf Hf O Hf O O Hf Hf O Hf O O Hf O O O O O O Hf O O Hf Hf Hf O O Hf Hf Hf O Hf O O O O O O O O O Sc Sc Gd O O O O O O Gd", "tags": "0100001010110000100011001011011001110111011010101010100011111110001101102121212122212111221212222211221212211112222121111221121121112222111112211111111111", "positions_angstrom": [[1.927, 1.31, 7.837], [0.556, 9.465, 12.314], [3.949, 4.829, 6.066], [0.362, 1.265, 5.716], [1.901, 1.433, 6.204], [4.692, 8.739, 5.582], [5.324, 4.178, 15.233], [2.369, 4.428, 6.196], [1.597, 1.77, 12.348], [0.579, 6.617, 7.64], [2.036, 6.097, 14.838], [5.313, 2.955, 14.16], [9.398, 4.539, 7.417], [5.057, 4.369, 8.267], [8.849, 8.543, 6.262], [2.846, 0.21, 5.69], [2.569, 8.49, 10.964], [0.757, 1.27, 8.954], [10.086, 7.746, 5.54], [2.122, 8.178, 6.061], [8.676, 9.859, 10.161], [8.73, 5.125, 11.897], [7.41, 8.107, 5.629], [7.438, 3.297, 8.642], [5.588, 3.47, 10.589], [5.612, 6.641, 6.876], [4.895, 8.098, 9.964], [4.327, 1.736, 14.444], [5.364, 5.053, 6.836], [0.61, 4.106, 12.131], [4.31, 3.184, 11.506], [6.166, 9.104, 7.7], [8.04, 3.655, 7.165], [2.885, 3.629, 10.925], [10.089, 5.246, 9.654], [9.202, 8.473, 9.433], [9.86, 1.13, 8.149], [1.161, 9.244, 10.803], [4.349, 1.576, 11.663], [0.695, 2.602, 9.899], [2.357, 2.89, 5.642], [8.555, 7.302, 10.306], [8.658, 5.709, 10.373], [6.804, 4.389, 6.355], [1.424, 2.973, 11.323], [1.598, 4.3, 7.652], [4.613, 9.63, 12.119], [5.981, 8.136, 6.392], [6.775, 0.472, 11.579], [1.528, 5.65, 5.441], [5.244, 0.354, 11.181], [9.491, 1.085, 6.562], [6.273, 4.15, 9.344], [8.904, 10.156, 6.11], [3.611, 9.394, 7.888], [0.962, 7.053, 6.122], [4.643, 3.86, 12.936], [0.147, 6.67, 12.799], [0.28, 8.362, 9.767], [1.242, 0.141, 9.996], [7.164, 5.409, 9.799], [8.192, 10.18, 11.715], [4.086, 8.175, 11.417], [8.875, 8.168, 7.836], [4.966, 9.235, 8.779], [0.256, 5.11, 8.155], [4.288, 7.08, 12.538], [10.117, 5.17, 12.757], [3.306, 9.262, 6.288], [0.498, 6.051, 15.238], [5.108, 0.124, 9.6], [8.444, 2.309, 6.342], [2.605, 6.507, 22.497], [2.633, 10.456, 18.893], [2.6, 1.258, 22.5], [6.359, 10.237, 14.908], [6.102, 8.947, 22.555], [10.228, 7.485, 15.445], [4.35, 1.297, 20.545], [4.41, 8.538, 15.519], [9.603, 5.136, 21.025], [4.353, 2.551, 22.129], [0.854, 7.799, 22.127], [9.356, 3.673, 16.378], [7.851, 7.8, 22.127], [9.554, 9.846, 14.851], [0.859, 6.276, 18.405], [9.898, 2.511, 17.938], [7.852, 1.3, 20.545], [0.853, 2.549, 22.128], [0.905, 1.165, 18.42], [2.603, 8.948, 22.559], [9.51, 0.078, 18.877], [0.854, 4.021, 20.739], [0.849, 1.299, 20.543], [2.603, 3.699, 22.557], [9.601, 6.504, 22.497], [7.85, 6.55, 20.542], [0.389, 5.202, 16.689], [2.865, 9.382, 16.801], [6.101, 6.506, 22.497], [9.603, 3.695, 22.55], [2.282, 7.581, 17.632], [2.605, 10.386, 21.03], [9.541, 9.179, 16.8], [6.102, 1.258, 22.5], [6.102, 5.136, 21.026], [8.967, 0.751, 12.713], [9.589, 5.291, 18.967], [8.091, 6.58, 18.378], [4.129, 1.528, 18.419], [7.852, 9.273, 20.739], [6.103, 10.386, 21.03], [9.603, 8.944, 22.55], [6.103, 3.698, 22.554], [7.979, 1.391, 18.369], [4.35, 6.548, 20.54], [4.709, 8.568, 18.065], [6.166, 5.708, 18.824], [4.334, 0.355, 16.802], [4.698, 5.938, 16.741], [4.352, 4.021, 20.74], [4.352, 7.798, 22.127], [8.042, 0.198, 16.732], [2.607, 5.393, 18.958], [7.853, 2.551, 22.128], [6.048, 9.553, 16.848], [8.017, 0.936, 14.555], [4.353, 9.271, 20.741], [2.394, 2.371, 17.978], [6.084, 4.404, 17.085], [4.134, 6.731, 18.416], [9.604, 10.386, 21.028], [0.856, 9.272, 20.741], [2.603, 5.136, 21.027], [7.852, 4.022, 20.738], [6.225, 0.306, 18.701], [7.956, 5.305, 16.797], [7.561, 2.826, 16.937], [7.566, 8.203, 17.232], [0.839, 10.163, 17.02], [9.603, 1.254, 22.5], [0.852, 6.547, 20.543], [9.631, 2.156, 15.1], [4.35, 10.296, 14.264], [9.778, 8.309, 13.434], [4.104, 6.286, 14.579], [8.108, 8.814, 12.561], [2.405, 10.085, 14.895], [9.895, 7.715, 18.21], [5.325, 3.059, 18.271], [9.993, 4.917, 14.434], [6.839, 2.438, 13.998], [0.719, 0.677, 13.869]]}, "structure_after_r2SCAN": {"cell_angstrom": [10.5, 10.5, 28.0], "elements": "O O O O Si O O Si O O O Si O O Si O O Si O O O O O O O O O O Si O Si O Si O O Si O Si O O O O Si O Si O O Si O O Si Si Si O O Si O O O O O Si Si O Si Si O Si Si Si O O O O O O O O O O Hf Hf Hf Hf Hf O Hf O O Hf Hf O O O O O O O O Hf O O O Hf Hf O Hf O O Hf Hf O Hf O O Hf O O O O O O Hf O O Hf Hf Hf O O Hf Hf Hf O Hf O O O O O O O O O Sc Sc Gd O O O O O O Gd", "tags": "0100001010110000100011001011011001110111011010101010100011111110001101102121212122212111221212222211221212211112222121111221121121112222111112211111111111", "positions_angstrom": [[1.927, 1.31, 7.837], [0.546, 9.451, 12.284], [3.949, 4.829, 6.066], [0.362, 1.265, 5.716], [1.901, 1.433, 6.204], [4.692, 8.739, 5.582], [5.489, 4.158, 15.138], [2.369, 4.428, 6.196], [1.645, 1.783, 12.308], [0.579, 6.617, 7.64], [2.084, 6.097, 14.689], [5.372, 2.928, 14.086], [9.398, 4.539, 7.417], [5.057, 4.369, 8.267], [8.849, 8.543, 6.262], [2.846, 0.21, 5.69], [2.609, 8.547, 10.974], [0.757, 1.27, 8.954], [10.086, 7.746, 5.54], [2.122, 8.178, 6.061], [8.703, 9.875, 10.102], [8.711, 5.11, 11.87], [7.41, 8.107, 5.629], [7.438, 3.297, 8.642], [5.596, 3.448, 10.579], [5.612, 6.641, 6.876], [4.914, 8.075, 9.923], [4.374, 1.739, 14.421], [5.364, 5.053, 6.836], [0.626, 4.118, 12.072], [4.306, 3.176, 11.477], [6.166, 9.104, 7.7], [8.04, 3.655, 7.165], [2.897, 3.639, 10.879], [10.076, 5.262, 9.648], [9.219, 8.467, 9.418], [9.86, 1.13, 8.149], [1.175, 9.242, 10.786], [4.351, 1.569, 11.667], [0.689, 2.61, 9.88], [2.357, 2.89, 5.642], [8.554, 7.316, 10.31], [8.641, 5.719, 10.352], [6.804, 4.389, 6.355], [1.44, 2.98, 11.285], [1.598, 4.3, 7.652], [4.703, 9.613, 12.074], [5.981, 8.136, 6.392], [6.807, 0.552, 11.478], [1.528, 5.65, 5.441], [5.268, 0.377, 11.147], [9.491, 1.085, 6.562], [6.272, 4.147, 9.34], [8.904, 10.156, 6.11], [3.611, 9.394, 7.888], [0.962, 7.053, 6.122], [4.634, 3.861, 12.911], [0.129, 6.672, 12.723], [0.298, 8.345, 9.761], [1.237, 0.143, 9.992], [7.147, 5.422, 9.785], [8.206, 10.238, 11.633], [4.127, 8.177, 11.37], [8.875, 8.168, 7.836], [4.966, 9.235, 8.779], [0.256, 5.11, 8.155], [4.35, 7.036, 12.428], [10.118, 5.166, 12.686], [3.306, 9.262, 6.288], [0.552, 6.055, 15.113], [5.08, 0.133, 9.579], [8.444, 2.309, 6.342], [2.713, 6.482, 22.325], [2.73, 10.423, 18.74], [2.709, 1.232, 22.328], [6.442, 10.231, 14.825], [6.211, 8.922, 22.384], [10.282, 7.482, 15.356], [4.458, 1.272, 20.374], [4.521, 8.505, 15.421], [9.712, 5.11, 20.854], [4.461, 2.525, 21.958], [0.962, 7.774, 21.955], [9.446, 3.674, 16.284], [7.96, 7.774, 21.955], [9.575, 9.836, 14.768], [0.957, 6.26, 18.259], [10.001, 2.461, 17.806], [7.96, 1.274, 20.373], [0.961, 2.524, 21.956], [1.006, 1.133, 18.261], [2.712, 8.922, 22.387], [9.616, 0.035, 18.724], [0.963, 3.996, 20.567], [0.957, 1.273, 20.372], [2.712, 3.673, 22.385], [9.71, 6.478, 22.326], [7.958, 6.524, 20.371], [0.486, 5.194, 16.56], [2.968, 9.334, 16.682], [6.209, 6.481, 22.325], [9.711, 3.67, 22.379], [2.369, 7.552, 17.507], [2.714, 10.36, 20.859], [9.615, 9.176, 16.709], [6.211, 1.232, 22.328], [6.211, 5.111, 20.854], [9.01, 0.782, 12.628], [9.69, 5.26, 18.807], [8.199, 6.563, 18.228], [4.232, 1.486, 18.258], [7.961, 9.247, 20.568], [6.211, 10.361, 20.858], [9.712, 8.918, 22.379], [6.212, 3.672, 22.382], [8.08, 1.365, 18.221], [4.459, 6.522, 20.368], [4.792, 8.526, 17.929], [6.277, 5.67, 18.689], [4.435, 0.304, 16.667], [4.788, 5.888, 16.632], [4.461, 3.995, 20.568], [4.461, 7.773, 21.956], [8.121, 0.187, 16.622], [2.696, 5.365, 18.807], [7.962, 2.525, 21.956], [6.138, 9.515, 16.731], [8.083, 0.936, 14.455], [4.461, 9.245, 20.569], [2.5, 2.314, 17.816], [6.19, 4.385, 16.978], [4.215, 6.698, 18.27], [9.713, 10.36, 20.856], [0.965, 9.247, 20.569], [2.712, 5.11, 20.855], [7.961, 3.997, 20.566], [6.324, 0.267, 18.573], [8.056, 5.294, 16.668], [7.666, 2.826, 16.847], [7.665, 8.181, 17.1], [0.924, 10.149, 16.865], [9.712, 1.228, 22.328], [0.96, 6.521, 20.371], [9.684, 2.157, 15.019], [4.435, 10.273, 14.201], [9.727, 8.313, 13.353], [4.19, 6.18, 14.426], [8.055, 8.889, 12.503], [2.507, 10.016, 14.806], [9.987, 7.689, 18.086], [5.418, 3.012, 18.12], [10.019, 4.912, 14.358], [6.878, 2.388, 13.85], [0.804, 0.662, 13.854]]}, "run_times": ["melt and quench of 2 cells with the learned potential PET-MAD, 64 runs (154 atoms): 2,725 to 5,747 s each on 4 vCPUs (AMD EPYC, Intel Xeon).", "r²SCAN relaxation in VASP, 128 runs (154 atoms): 889 to 4,118 s each on 16 vCPUs (AMD EPYC, Intel Xeon).", "HSE06 single point in VASP, 4 runs (154 atoms): 1,072 to 1,148 s each on 16 vCPUs (AMD EPYC, Intel Xeon)."]}